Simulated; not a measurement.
{"formula": "Zn4SeS3", "space_group": "R3m", "property": "point defect", "of": {"defect": "Se on Zn's site", "site": ["Zn", "3a", 0, 0, 0.4963]}, "method": {"name": "HSE06 supercell at one k-point, with the atoms held where r²SCAN left them after a search in PBEsol, and corrected for its size", "program": "VASP 6.6.1, with our DFT code for the band gap and the permittivities, and pydefect 0.10.1 for the correction", "known_error": "This sort of defect wasn't checked systematically, but donors' levels deeper than 0.1 eV were 0.3 eV from measured ones on average, and anion vacancies' 0.5 eV."}, "notes": ["Only the nearest neighbours are listed, so longer bonds may be left out.", "The remaining notes are on the crystal's structure and ground state.", "The gap in r²SCAN is typically 20 to 30% too narrow, by our tests."], "caution": "Some of these results are doubtful; see the notes after them.", "values": {"host_band_gap_eV": 2.72, "stable_charges": [1, 0, -1, -2], "further_charges_may_be_stable": true, "transition_levels": [{"charges": "+1/0", "above_valence_band_eV": 0.28, "below_conduction_band_eV": 2.44}, {"charges": "0/-1", "above_valence_band_eV": 1.74, "below_conduction_band_eV": 0.98}, {"charges": "-1/-2", "above_valence_band_eV": 1.97, "below_conduction_band_eV": 0.75}]}, "structure": {"cell": {"a": 3.859, "c": 37.837}, "sites": [["Zn", "3a", 0, 0, 0], ["Zn", "3a", 0, 0, 0.2445], ["Zn", "3a", 0, 0, 0.4963], ["Zn", "3a", 0, 0, 0.748], ["Se", "3a", 0, 0, 0.3092], ["S", "3a", 0, 0, 0.0615], ["S", "3a", 0, 0, 0.558], ["S", "3a", 0, 0, 0.8097]], "relaxed_in": "r²SCAN", "starting_structure": "a calculated one from the Alexandria database"}, "ground_state": {"method": "r²SCAN", "program": "our DFT code", "energy_above_hull_meV_per_atom": 10, "magnetic_order": "none"}, "notes_on_the_results": {"notes": ["Charges from +4 to −2 were calculated, in a supercell of 56 atoms whose images lie 10.2 Å apart. There, at one mean-value k-point, away from Γ, VASP relaxed 27 defect structures with PBEsol, and then, with r²SCAN, the best at each charge that the defect held. A relaxation stops, often at its first step in the second functional, once it is predicted to gain under 4 meV more in the first or 8 meV in the second, and that gain is counted. One that runs out of steps may have up to 50 meV left. The size correction (after Kumagai and Oba) uses a static permittivity of 8.8. Of three sites it is on the one that is lowest at a charge of +4, by 0.50 and 0.65 eV in PBEsol. Its other charges were started only there, and on another site its levels may differ. Of the four sites that Zn has, only three were calculated.", "VASP then ran HSE06 on five of the defect's structures and on the perfect cell, with the atoms held. Those are the states that were stable in r²SCAN or might become so, and the hybrid hasn't tested any other charge. The valence-band top is the perfect cell's highest level, moved by r²SCAN's step from its k-point to the true top, and the gap of 2.7 eV is HSE06's by our DFT code.", "As the Fermi level rises through the gap, the defect's charge seems to go from +1 to 0, then −1, then −2. (+1/0) lies 0.28 eV above the valence-band top and 2.44 eV below the conduction-band bottom. (0/−1) lies 1.74 eV above the valence-band top and 0.98 eV below the conduction-band bottom. (−1/−2) lies 1.97 eV above the valence-band top and 0.75 eV below the conduction-band bottom.", "Counting from the valence-band top, the study from r²SCAN's energies, in the same gap, has (+1/0) at 0.37 eV; (0/−1) at 1.68 eV; (−1/−2) at 1.93 eV.", "At a charge of +1, with one unpaired electron and 81% of the atoms' spin on one Se and one S, it has 3 S at 2.39 to 2.47 Å, where Zn had 4 S at 2.35 Å (of which 1 S is now 2.96 Å away), and lies 0.5 Å off the site. At a charge of 0, it has 3 S at 2.42 to 2.47 Å, where Zn had 4 S at 2.35 Å (of which 1 S is now 3.25 Å away), and lies 0.8 Å off the site. At a charge of −1, with one unpaired electron and 65% of the atoms' spin on one Se, it has 2 S at 2.40 to 2.44 Å, where Zn had 4 S at 2.35 Å (of which 2 S are now 2.96 to 3.27 Å away), and lies 1.0 Å off the site. At a charge of −2, it has 2 S at 2.35 to 2.65 Å and 2 Zn at 2.53 to 2.57 Å, where Zn had 4 S at 2.35 Å (of which 2 S are now 3.36 to 3.39 Å away), and lies 1.4 Å off the site, and one S atom has moved 1.0 Å away from the defect's site.", "The study in r²SCAN has these doubts, which the hybrid hasn't tested. A separate search, for the crystal's doping limits, found this defect lower, with a formation energy at the valence-band top of 1.17 eV at a charge of +2 and 1.47 eV at +1, though perhaps on another site. So a stable charge or a level may be missing or wrong here.", "The charge −1 is stable by only 0.11 eV, which is within this method's error, so it may not be stable at all. HSE06 often makes so wide a gap too narrow, by a few tenths of an eV or, in the widest, by over 2 eV, so levels may lie further from one edge or both than is given, and one just inside the true gap may be missed."]}, "run_times": {"this_property": ["Our DFT code, r²SCAN single point (8 atoms, 100 k-points): 6 s on 4 vCPUs (AMD EPYC).", "Our DFT code, HSE06 single point (8 atoms, 100 k-points): 10 min on 16 vCPUs (AMD EPYC).", "Our DFT code, r²SCAN single point with band energies (8 atoms, 128 k-points, bands at 4 k-points): 7 s on 4 vCPUs (Intel Xeon 6975P-C).", "Our DFT code, r²SCAN DFPT Γ-point phonons, permittivity and Born charges with their ground state (8 atoms, 98 k-points, 392-point k-mesh for the density and further k-points of its own for the field's response): 34 s on 16 vCPUs (AMD EPYC).", "pydefect, finite-size charge corrections, 29 runs: 2 to 4 s each on 4 vCPUs, summing to 81 s.", "Its runs, timed or not, include those on the perfect crystal, and the semilocal search for the defect's structures."]}}